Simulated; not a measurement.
{"material": "amorphous SiO₂/largely crystalline HfO₂ with an oxide layer of Sr", "family": "dipole layers between amorphous silica and largely crystalline hafnia", "design": {"dopant": "Sr", "codopant": null, "share": 50}, "added_cations_1e14_per_cm2": {"Sr": 7.26}, "method": "Learned potentials made this structure. NEP89 quenched the two films, and PET-MAD relaxed them, and then, with every mass set to 25 u, melted the middle of the stack at 5000 K, held it at 3200 K for 4.5 ps, cooled it to 1400 K in 9 ps and then to 100 K, and relaxed it. r²SCAN at 500 eV (PAW, Γ point, dipole correction) then relaxed it for up to 12 steps, towards 0.12 eV/Å. Atoms tagged 0 stayed where the potentials put them, and those tagged 2 moved as one body. The undoped stacks' and crystalline oxides' values were calculated beforehand in the DFT code, with the same PAW files. A threshold shift is the vacuum step of a blank, which is the same stack with a layer of HfO₂, less this stack's.", "check_against_measurements": "This method missed its check: for six elements, differences between mean shifts were 0.32 V off, where 0.25 was allowed and predicting no change gives 0.44. That supports a large change's direction, and not its size. The other quantities are unchecked. Measured with Sr alone, in other stacks: the most negative of five caps of unknown dose (Kirsch et al., Applied Physics Letters, 2008), whose shifts were 0.25 to 0.6 V in size (Sivasubramani et al., VLSI Symposium 2007).", "limits": "There is no silicon channel, gate metal or fixed charge, and the layer was put at the interface by hand. The potentials have no explicit long-range electrostatics. PET-MAD's energies favour large dipoles more than r²SCAN's do, so it probably exaggerates differences between layers. The slab's free faces can set its gap. The melt's height is fixed by an assumed volume for each oxide, which the added thickness mostly repeats.", "note": "This is one small glass. Its step scatters from glass to glass by 0.6 to 1.2 V, depending on the layer, so only the mean of many is a prediction. A state's shares are as the DFT code divides it among the atoms, and another division would give other shares.", "zero_of_the_shifts": "The blank only adds HfO₂ to HfO₂, which should shift nothing, yet its vacuum step lies 0.26 ± 0.05 V from that of the stack with no layer, for an unknown cause. So the zero of these shifts is unsure by about that much, and those from the blank were mostly more negative than the measured ones.", "threshold_shift_of_all_cells_V": {"mean": -1.185, "standard_error": 0.085, "cells": 127, "mean_from_the_stack_with_no_layer": -0.909}, "r2SCAN": {"vacuum_step_hafnia_less_silica_eV": 0.061, "slab_gap_eV": 3.524, "highest_filled_state_shares": {"O": 0.94, "Si": 0.0, "Hf": 0.02, "Sr": 0.04}, "lowest_empty_state_shares": {"O": 0.67, "Si": 0.19, "Hf": 0.01, "Sr": 0.13}, "threshold_shift_V": -1.687, "largest_force_left_eV_per_angstrom": 0.159, "dopants": {"Sr": {"effective_coordination_number": 4.99, "oxygen_bond_angstrom": 2.493, "share_of_its_oxygens_on_Si": 0.46, "share_of_its_oxygens_on_Hf": 0.54}}, "Si_O_Si_bridges": 45, "oxygens_on_one_Si": 6, "O_O_bonds": 0}, "structure_from_the_learned_potentials": {"cell_angstrom": [10.5, 10.5, 29.0], "elements": "O Si O O O O O O O O O O O Si Si Si O O Si Si O O O O Si Si O Si Si O Si O Si O O O O Si O Si Si O O O Si O O O O O Si O O O O O O O Si O Si O Si O O Si Si Si Si O O O O Hf O O O Hf O O O Hf O O Hf O O Hf Hf O O Hf O O O O Hf O O O O Hf Hf O Hf O Hf Hf O Hf O O O Hf O O Hf O O Hf O O O Hf Hf O Hf O O O O Hf Hf O O Hf O O O O O Hf O O O Sr Sr Sr O Sr O Sr O Sr Sr Sr O O O O", "tags": "1001100011101111001100100000111001101100011111010110100111100001110011001211212221112211222111111221212222212112122211212211211122122112211122211111111111111111", "positions_angstrom": [[7.936, 8.305, 12.513], [8.002, 7.991, 6.068], [7.133, 3.147, 7.439], [8.037, 6.424, 9.447], [2.6, 5.706, 13.186], [8.863, 3.274, 5.531], [6.727, 7.056, 5.681], [1.797, 2.548, 8.518], [6.106, 10.157, 13.464], [6.963, 5.439, 13.296], [1.357, 6.581, 10.962], [3.029, 1.208, 6.604], [9.876, 9.948, 12.166], [5.039, 10.495, 12.335], [0.584, 3.395, 11.884], [1.636, 6.936, 12.597], [7.755, 9.486, 5.406], [6.931, 1.698, 5.182], [6.295, 4.525, 12.17], [2.29, 9.807, 13.019], [6.109, 5.636, 7.814], [7.339, 0.576, 7.542], [0.124, 3.472, 10.305], [2.779, 5.827, 8.42], [5.842, 5.8, 6.227], [6.678, 1.872, 8.309], [9.803, 2.257, 7.987], [6.895, 0.259, 5.984], [4.472, 8.828, 9.54], [0.279, 7.087, 13.393], [3.3, 4.672, 12.12], [10.271, 7.116, 8.199], [10.006, 3.238, 6.668], [1.833, 10.364, 11.553], [7.204, 3.115, 12.141], [5.298, 10.439, 5.986], [6.266, 5.201, 10.644], [6.871, 1.748, 11.284], [10.113, 4.796, 7.114], [2.876, 5.554, 6.82], [8.895, 7.682, 8.857], [7.104, 2.235, 9.779], [7.708, 0.358, 11.33], [4.839, 9.573, 10.948], [8.469, 9.419, 11.528], [0.214, 1.883, 12.401], [8.03, 8.326, 7.653], [3.623, 5.505, 10.766], [1.516, 6.285, 6.235], [3.683, 0.088, 13.239], [0.385, 0.524, 11.517], [4.183, 9.732, 8.152], [5.338, 1.45, 11.654], [0.881, 2.665, 6.019], [4.234, 6.1, 6.096], [8.977, 8.719, 10.096], [2.616, 8.218, 12.796], [3.09, 8.02, 9.754], [2.652, 6.484, 9.901], [3.01, 3.944, 6.626], [10.464, 6.344, 6.775], [6.355, 4.455, 5.412], [4.367, 0.51, 7.189], [10.274, 4.403, 12.774], [0.124, 0.882, 9.962], [6.403, 6.196, 9.323], [2.219, 2.569, 6.938], [7.271, 3.165, 5.826], [0.348, 2.292, 9.206], [5.621, 7.632, 9.405], [9.401, 7.14, 5.769], [5.075, 1.674, 8.092], [5.471, 9.418, 18.705], [9.265, 10.015, 23.39], [4.046, 4.494, 19.973], [2.594, 9.57, 18.447], [5.765, 8.551, 21.997], [9.228, 5.896, 19.618], [2.265, 0.774, 21.81], [2.266, 3.299, 21.998], [7.516, 0.808, 23.766], [7.389, 8.387, 18.242], [5.648, 4.341, 18.034], [5.904, 7.005, 18.011], [7.514, 7.432, 22.286], [4.013, 6.059, 23.758], [4.377, 9.472, 16.189], [4.0, 3.044, 18.292], [2.266, 10.016, 23.391], [4.016, 8.867, 23.818], [9.263, 0.768, 21.807], [5.959, 0.547, 19.699], [0.51, 4.743, 19.674], [7.324, 3.134, 16.155], [2.039, 1.857, 18.111], [7.458, 7.218, 20.155], [7.528, 3.329, 18.186], [4.016, 0.809, 23.761], [2.266, 8.549, 21.999], [3.997, 1.549, 19.963], [5.766, 6.025, 21.805], [2.389, 5.71, 19.696], [4.015, 2.184, 22.291], [9.265, 3.294, 22.002], [5.765, 4.768, 23.387], [7.512, 3.618, 23.816], [4.014, 7.435, 22.288], [0.49, 3.437, 18.06], [7.514, 8.866, 23.813], [4.12, 8.115, 17.622], [7.497, 4.706, 19.796], [0.516, 3.616, 23.816], [9.169, 4.622, 17.944], [5.766, 10.017, 23.39], [9.267, 8.546, 21.998], [0.512, 6.057, 23.766], [9.289, 0.897, 19.704], [2.443, 4.394, 18.017], [9.269, 6.018, 21.806], [2.08, 0.616, 19.651], [2.26, 6.023, 21.808], [4.016, 3.618, 23.816], [0.256, 10.052, 19.344], [0.754, 8.327, 18.37], [0.515, 7.429, 22.292], [0.684, 8.331, 16.429], [5.715, 5.762, 19.671], [2.321, 7.006, 18.108], [0.516, 8.865, 23.818], [7.515, 6.06, 23.758], [4.162, 6.744, 16.015], [2.265, 4.767, 23.39], [7.514, 2.181, 22.292], [0.592, 7.207, 20.163], [4.045, 7.096, 20.108], [0.516, 2.18, 22.29], [5.765, 3.301, 21.996], [7.823, 10.053, 19.346], [4.142, 2.552, 16.353], [0.53, 1.971, 20.205], [5.768, 0.775, 21.809], [9.265, 4.766, 23.39], [0.513, 0.806, 23.762], [7.542, 1.991, 20.172], [5.961, 1.774, 18.187], [1.842, 5.998, 15.905], [6.075, 0.772, 15.972], [9.724, 8.901, 14.699], [4.749, 4.176, 12.66], [5.372, 4.562, 15.615], [0.581, 3.781, 16.14], [5.816, 8.077, 14.627], [1.291, 10.161, 14.191], [8.995, 6.21, 11.888], [2.542, 0.517, 16.099], [9.237, 3.474, 14.793], [7.504, 8.98, 16.322], [9.269, 7.484, 18.289], [2.225, 3.493, 11.905], [9.309, 2.038, 18.068]]}, "structure_after_r2SCAN": {"cell_angstrom": [10.5, 10.5, 29.0], "elements": "O Si O O O O O O O O O O O Si Si Si O O Si Si O O O O Si Si O Si Si O Si O Si O O O O Si O Si Si O O O Si O O O O O Si O O O O O O O Si O Si O Si O O Si Si Si Si O O O O Hf O O O Hf O O O Hf O O Hf O O Hf Hf O O Hf O O O O Hf O O O O Hf Hf O Hf O Hf Hf O Hf O O O Hf O O Hf O O Hf O O O Hf Hf O Hf O O O O Hf Hf O O Hf O O O O O Hf O O O Sr Sr Sr O Sr O Sr O Sr Sr Sr O O O O", "tags": "1001100011101111001100100000111001101100011111010110100111100001110011001211212221112211222111111221212222212112122211212211211122122112211122211111111111111111", "positions_angstrom": [[8.138, 8.092, 12.307], [8.002, 7.991, 6.068], [7.133, 3.147, 7.439], [8.064, 6.433, 9.465], [2.758, 5.57, 13.092], [8.863, 3.274, 5.531], [6.727, 7.056, 5.681], [1.797, 2.548, 8.518], [6.348, 9.826, 13.333], [7.066, 5.399, 13.104], [1.445, 6.473, 10.933], [3.029, 1.208, 6.604], [10.132, 9.773, 12.082], [5.253, 10.306, 12.308], [0.769, 3.263, 11.832], [1.75, 6.79, 12.569], [7.755, 9.486, 5.406], [6.931, 1.698, 5.182], [6.404, 4.435, 12.032], [2.454, 9.717, 12.934], [6.109, 5.636, 7.814], [7.339, 0.576, 7.542], [0.11, 3.392, 10.324], [2.779, 5.827, 8.42], [5.842, 5.8, 6.227], [6.678, 1.872, 8.309], [9.803, 2.257, 7.987], [6.895, 0.259, 5.984], [4.517, 8.799, 9.501], [0.373, 6.868, 13.309], [3.458, 4.59, 11.981], [10.271, 7.116, 8.199], [10.006, 3.238, 6.668], [2.068, 10.25, 11.439], [7.365, 3.077, 12.061], [5.298, 10.439, 5.986], [6.325, 5.072, 10.51], [7.056, 1.654, 11.308], [10.113, 4.796, 7.114], [2.876, 5.554, 6.82], [8.895, 7.682, 8.857], [7.156, 2.109, 9.775], [7.988, 0.337, 11.403], [4.969, 9.536, 10.864], [8.676, 9.327, 11.494], [0.512, 1.711, 12.291], [8.03, 8.326, 7.653], [3.778, 5.54, 10.706], [1.516, 6.285, 6.235], [3.901, -0.128, 13.212], [0.596, 0.362, 11.396], [4.183, 9.732, 8.152], [5.559, 1.315, 11.764], [0.881, 2.665, 6.019], [4.234, 6.1, 6.096], [9.072, 8.808, 9.971], [2.669, 8.105, 12.773], [3.127, 8.017, 9.74], [2.729, 6.474, 9.89], [3.01, 3.944, 6.626], [10.464, 6.344, 6.775], [6.355, 4.455, 5.412], [4.367, 0.51, 7.189], [10.54, 4.13, 12.911], [0.263, 0.788, 9.874], [6.442, 6.174, 9.308], [2.219, 2.569, 6.938], [7.271, 3.165, 5.826], [0.359, 2.245, 9.194], [5.646, 7.595, 9.365], [9.401, 7.14, 5.769], [5.075, 1.674, 8.092], [6.557, 8.703, 18.508], [10.387, 9.333, 23.074], [5.176, 3.807, 19.694], [3.711, 8.832, 18.341], [6.887, 7.87, 21.681], [10.351, 5.241, 19.288], [3.387, 0.093, 21.494], [3.388, 2.618, 21.682], [8.638, 0.127, 23.45], [8.42, 7.713, 17.989], [6.776, 3.654, 17.772], [6.982, 6.301, 17.696], [8.636, 6.751, 21.97], [5.136, 5.378, 23.442], [5.309, 8.87, 16.041], [5.121, 2.354, 18.021], [3.388, 9.335, 23.075], [5.138, 8.185, 23.502], [10.385, 0.087, 21.491], [7.074, -0.132, 19.405], [1.627, 4.087, 19.402], [8.404, 2.464, 15.882], [3.193, 1.16, 17.844], [8.583, 6.55, 19.825], [8.64, 2.643, 17.91], [5.138, 0.127, 23.445], [3.388, 7.868, 21.683], [5.122, 0.876, 19.683], [6.888, 5.344, 21.489], [3.512, 5.021, 19.414], [5.137, 1.502, 21.975], [10.387, 2.613, 21.686], [6.888, 4.087, 23.071], [8.634, 2.937, 23.5], [5.136, 6.754, 21.972], [1.64, 2.732, 17.849], [8.636, 8.185, 23.497], [5.161, 7.449, 17.419], [8.63, 4.041, 19.487], [1.639, 2.934, 23.5], [10.318, 3.91, 17.665], [6.888, 9.336, 23.074], [10.389, 7.864, 21.682], [1.635, 5.375, 23.45], [10.398, 0.232, 19.387], [3.565, 3.709, 17.772], [10.391, 5.337, 21.49], [3.206, -0.064, 19.394], [3.382, 5.342, 21.492], [5.138, 2.937, 23.5], [1.364, 9.404, 19.064], [1.857, 7.693, 18.118], [1.637, 6.748, 21.976], [1.924, 7.934, 16.175], [6.834, 5.072, 19.371], [3.361, 6.32, 17.838], [1.638, 8.184, 23.502], [8.637, 5.378, 23.442], [5.147, 6.124, 15.777], [3.387, 4.086, 23.074], [8.636, 1.5, 21.976], [1.644, 6.543, 19.86], [5.156, 6.419, 19.77], [1.638, 1.499, 21.974], [6.887, 2.62, 21.68], [8.933, 9.393, 19.031], [5.218, 1.943, 16.069], [1.632, 1.331, 19.868], [6.89, 0.094, 21.493], [10.388, 4.085, 23.074], [1.635, 0.125, 23.446], [8.669, 1.338, 19.835], [7.044, 1.095, 17.897], [2.887, 5.288, 15.724], [6.976, 0.216, 15.673], [10.502, 8.465, 14.993], [4.88, 4.036, 12.498], [6.488, 4.03, 15.426], [1.801, 3.031, 15.923], [6.524, 7.597, 14.314], [1.516, 10.195, 14.127], [9.195, 5.908, 11.902], [3.457, -0.132, 15.835], [10.482, 2.299, 14.764], [8.368, 8.42, 16.101], [10.364, 6.84, 17.888], [2.393, 3.426, 11.663], [10.439, 1.313, 17.69]]}, "run_times": ["melt and quench of 2 cells with the learned potential PET-MAD, 64 runs (160 atoms): 2,060 to 5,392 s each on 4 vCPUs (AMD EPYC, Intel Xeon).", "r²SCAN relaxation, 127 runs (160 atoms): 83 to 706 s each on 16 vCPUs (AMD EPYC, Intel Xeon).", "HSE06 single point, 4 runs (160 atoms): 406 to 810 s each on 16 vCPUs (AMD EPYC, Intel Xeon)."]}